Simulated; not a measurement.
{"formula": "Sc5Ni2Pt", "space_group": "I4/mcm", "property": "orbital make-up of the electronic states", "method": {"name": "r²SCAN, with Löwdin's projections of the states", "program": "our DFT code", "known_error": "In our tests on 61 crystals, our DFT code and VASP agreed within 0.05 eV on a centre and 1 point on a share nine times in ten, but another choice of orbitals often changes a share by 10 to 60% of itself, and typically moves a centre by 0.1 eV, or by 0.3 for an early metal's d and 0.7 for a metal's p."}, "notes": ["Our DFT code projects the states on free atoms' orbitals, made orthogonal by Löwdin's method, and our own script averages over energy, so counts and shares are approximate.", "A shell's centre is the mean energy of the middle 80% of its filled states, over all its element's atoms, and its marks are the means around their 10% and 90% points. Its count includes its share of the bonds, so a formally empty shell has one too.", "Energies are from the Fermi level, and states are counted down to −12 eV, or −17 for Sc 3d. A shell may have gaps between its marks, so its centre is a mean and needn't be a level. Weight in a distant band can pull a mark far out, and the centre too.", "Densities of states are of both spins, and are converged to about 5%, except beside narrow peaks and in dips. Those at the Fermi level are averaged over about 0.1 eV, so beside a steep edge they take in its tail.", "The rest of the states lies in shells that aren't named, such as most elements' outer s, or in no orbital, as between the atoms. Most metals' empty p shells aren't projected on, so their neighbours' counts and shares take in part of that weight.", "The d shell of Sc is wide enough to take in part of the neighbours' states, so its weight in the filled states and at the Fermi level can be too high.", "These states are calculated without spin–orbit coupling, which would split Pt 5d."], "values": {"filled_shells": {"Sc 3d": {"electrons_per_atom": 1.8, "centre_eV": -1.84, "lower_mark_eV": -4.1, "upper_mark_eV": -0.2}, "Ni 3d": {"electrons_per_atom": 8.9, "centre_eV": -2.26, "lower_mark_eV": -3.0, "upper_mark_eV": -1.4}, "Pt 5d": {"electrons_per_atom": 9.0, "centre_eV": -4.02, "lower_mark_eV": -4.3, "upper_mark_eV": -3.3}}, "states_at_the_fermi_level_per_eV_per_atom": 1.15, "mean_states_per_eV_per_atom_in_ranges_from_the_fermi_level": {"−1.5 to 0 eV": 0.67, "−0.3 to 0 eV": 0.91, "0 to 0.3 eV": 1.23, "0 to 1.5 eV": 1.24}, "shares_at_the_fermi_level_percent": {"Sc 3d": 67, "Ni 3d": 9, "Pt 5d": 2, "the rest": 22}, "states_at_the_fermi_level_per_eV_per_atom_of_its_element": {"Sc 3d": 1.24, "Ni 3d": 0.43, "Pt 5d": 0.16}}, "structure": {"cell": {"a": 6.59, "c": 13.787}, "sites": [["Sc", "4c", 0, 0, 0], ["Sc", "16l", 0.1738, 0.6738, 0.1456], ["Ni", "8h", 0.3754, 0.8754, 0], ["Pt", "4a", 0, 0, 0.25]], "relaxed_in": "r²SCAN", "starting_structure": "a calculated one from the Alexandria database"}, "ground_state": {"method": "r²SCAN", "program": "our DFT code", "energy_above_hull_meV_per_atom": 20, "magnetic_order": "none"}, "notes_on_the_results": {"notes": ["Within 1.5 eV of the Fermi level the density of states, per eV and atom and averaged over about 0.1 eV, is highest (1.52) at +1.10 eV. Within 1.5 eV of the Fermi level it is lowest (0.41) at −0.85 eV."]}, "run_times": {"this_property": ["Our DFT code, r²SCAN single point with density of states (16 atoms, 6×6×6 k-mesh, 11×11×11 k-mesh for the density of states): 22 s on 16 vCPUs (AMD EPYC)."]}}